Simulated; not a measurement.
{"formula": "LaPd5Au2", "space_group": "I4/mmm", "property": "plasma frequency and Fermi velocity", "method": {"name": "r²SCAN", "program": "The DFT code and BoltzTraP2 26.3.1", "known_error": "In our tests on 28 metals, its plasma frequencies missed the measured ones by 13% in the median and were mostly too high, most of all in the magnets Fe and FeSn, at 1.7 and 2.6 times the measured."}, "notes": ["BoltzTraP2 interpolated the bands from 161 irreducible k-points. The sums over the Fermi surface are at 300 K, without spin–orbit coupling. The plasma frequency is Drude's, unscreened. All electrons are taken to have one mean free path λ, which isn't calculated. Correlations that make electrons heavier are left out."], "values": {"plasma_frequency_eV": 3.69, "rms_fermi_velocity_1e5_m_per_s": 5.88, "resistivity_times_mean_free_path_1e-16_ohm_m2": 23.1, "lowest_plasma_frequency_eV": 3.57, "highest_plasma_frequency_eV": 3.92, "resistivity_times_mean_free_path_along_best_axis_1e-16_ohm_m2": 21.0, "resistivity_times_mean_free_path_along_worst_axis_1e-16_ohm_m2": 24.3}, "structure": {"cell": {"a": 4.234, "c": 15.538}, "sites": [["La", "2a", 0, 0, 0], ["Pd", "2b", 0, 0, 0.5], ["Pd", "8g", 0, 0.5, 0.1309], ["Au", "4e", 0, 0, 0.2521]], "relaxed_in": "r²SCAN", "starting_structure": "a calculated one from the Alexandria database"}, "ground_state": {"method": "r²SCAN", "program": "dft", "energy_above_hull_meV_per_atom": 53, "magnetic_order": "none"}, "notes_on_the_results": {"notes": ["The plasma frequency is 3.57 eV in the ab plane and 3.92 along c, with a root mean square of 3.69. On their own k-mesh, these sums have 0.26 states per eV and atom at the Fermi level.", "The resistivity times λ is 24.3 × 10⁻¹⁶ Ω m² in the ab plane and 21.0 along c, with a harmonic mean of 23.1."]}, "run_times": {"this_property": ["r²SCAN single point with band energies, 2 runs (8 atoms, 400 k-points): 17 s (bands at 60 k-points) and 26 s (bands at 161 k-points) on 4 vCPUs (AMD EPYC).", "r²SCAN single point with band energies (8 atoms, 400 k-points, bands at 320 k-points): 18 s on 16 vCPUs (AMD EPYC).", "BoltzTraP2, band interpolation and Boltzmann transport, 2 runs (8 atoms, 5 bands): 9 s (60 irreducible k-points) and 10 s (161 irreducible k-points) on 4 vCPUs (AMD EPYC).", "Together these used 8.9 vCPU-minutes."]}}